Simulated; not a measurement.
{"formula": "FeO(O2)(SO4)", "space_group": "P-1", "property": "magnetic moments under pressure", "method": {"name": "r²SCAN+rVV10, from cells of slightly less and more volume with the shape and atoms relaxed, at 0 K", "program": "dft", "known_error": "In our tests of r²SCAN on three strongly magnetic metals, the net moment's fall with pressure was within 12% of the measured one in two of them, but three times too small in YFe₂, and in 29 crystals whose d ln m/d ln V was 1 or more, another meta-GGA found no magnetic order in half, and typically differed by a factor of two in the rest."}, "notes": ["Its molecules, chains or layers are only weakly bound to one another, so the modulus, and any slope per GPa, is rough.", "The remaining notes are on the crystal's structure and ground state.", "r²SCAN+rVV10 can give a metal moments that are too large, or that the real one lacks, and can choose the wrong order."], "caution": "The crystal's structure or ground state is in some doubt; see the notes after the results.", "values": {"log_moment_slope_with_log_volume": 0.05, "hydrostatic_bulk_modulus_GPa": 14.9}, "structure": {"cell": {"a": 4.385, "b": 5.831, "c": 9.272, "alpha": 97.42, "beta": 91.23, "gamma": 90.45}, "sites": [["Fe", "1a", 0, 0, 0], ["Fe", "1c", 0, 0.5, 0], ["S", "2i", 0.4383, 0.2096, 0.8008], ["O", "2i", 0.0238, 0.2387, 0.4481], ["O", "2i", 0.1579, 0.2651, 0.0814], ["O", "2i", 0.2319, 0.3331, 0.399], ["O", "2i", 0.2501, 0.0052, 0.8322], ["O", "2i", 0.2507, 0.4244, 0.8284], ["O", "2i", 0.3052, 0.7642, 0.0849], ["O", "2i", 0.4513, 0.8248, 0.3432]], "relaxed_in": "r²SCAN+rVV10", "starting_structure": "a calculated one from the Alexandria database"}, "ground_state": {"method": "r²SCAN+rVV10", "program": "dft", "energy_above_hull_meV_per_atom": 100, "magnetic_order": "ferrimagnetic"}, "notes_on_the_results": {"notes": ["With 2% less and more volume (steps of 0.02 in ln V), and the shape and atoms relaxed, in the same magnetic order, the pressure changes by +0.33 and −0.27 GPa, which is a bulk modulus of 14.9 GPa. Each 1% of volume changes a by 0.14%, b by 0.10% and c by 0.74%, and the angles too.", "The integral of the spin density's size, which is 0.63 μB per atom, changes by −0.11% when squeezed and by +0.11% when stretched, so d ln m/d ln V is 0.05. The net moment doesn't change.", "The remaining notes are on the crystal's structure and ground state.", "The crystal's relaxation began in space group P2_1/m with 18 atoms in the primitive cell, and didn't keep that symmetry.", "The crystal's O₂ or O₃ groups have unpaired electrons, which r²SCAN+rVV10 spreads into a band. The superoxides of K, Rb and Cs are really insulators (Kováčik et al., 2012, arXiv:1206.1423), and this crystal may well be one too."]}, "run_times": {"this_property": ["r²SCAN+rVV10 relaxation in a fixed cell, 11 runs (18 atoms, 420 k-points, spin-polarised): from 74 s (3 steps) to 3.1 min (7 steps) on 16 vCPUs (AMD EPYC), summing to 23 min."]}}